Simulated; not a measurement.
{"formula": "KLiF2", "space_group": "P4/nmm", "property": "orbital make-up of the electronic states", "method": {"name": "r²SCAN, with Löwdin's projections of the states", "program": "our DFT code", "known_error": "In our tests on 61 crystals, our DFT code and VASP agreed within 0.05 eV on a centre and 1 point on a share nine times in ten, but another choice of orbitals often changes a share by 10 to 60% of itself, and typically moves a centre by 0.1 eV, or by 0.3 for an early metal's d and 0.7 for a metal's p."}, "notes": ["Our DFT code projects the states on free atoms' orbitals, made orthogonal by Löwdin's method, and our own script averages over energy, so counts and shares are approximate.", "A shell's centre is the mean energy of the middle 80% of its filled states, over all its element's atoms, and its marks are the means around their 10% and 90% points. Its count includes its share of the bonds, so a formally empty shell has one too.", "What a shell has below the lowest energy that is counted, as in the 2s bands of N, O and F, is left out, so its count can be short.", "Energies are from the valence-band top, and states are counted down to −12 eV, or −17 for K 3p. A shell may have gaps between its marks, so its centre is a mean and needn't be a level. Weight in a distant band can pull a mark far out, and the centre too.", "The shares of the highest filled and the lowest empty state are means over any states that are degenerate with them. Those within 0.3 eV can differ, since a flatter band nearby can outweigh that state.", "The remaining notes are on the crystal's structure and ground state.", "The gap of a halide in r²SCAN is typically 25 to 35% too narrow, by our tests."], "caution": "Some of these results are doubtful; see the notes after them.", "structure": {"origin_choice": 2, "cell": {"a": 3.763, "c": 7.409}, "sites": [["K", "2c", 0.25, 0.25, 0.3144], ["Li", "2c", 0.25, 0.25, 0.9214], ["F", "2a", 0.75, 0.25, 0], ["F", "2c", 0.25, 0.25, 0.6701]], "relaxed_in": "r²SCAN", "starting_structure": "a calculated one, made by putting other elements into a structure from the Materials Project or the Crystallography Open Database and relaxing it with the learned potential PET-OMat"}, "values": {"filled_shells": {"K 3p": {"electrons_per_atom": 6.0, "centre_eV": -9.83, "lower_mark_eV": -10.0, "upper_mark_eV": -9.7}, "F 2p": {"electrons_per_atom": 5.8, "centre_eV": -0.91, "lower_mark_eV": -2.0, "upper_mark_eV": -0.4}}, "shares_within_0.3_eV_of_the_valence_band_top_percent": {"F 2p": 99, "the rest": 1}, "shares_within_0.3_eV_of_the_conduction_band_bottom_percent": {"F 2p": 2, "the rest": 98}, "shares_of_the_highest_filled_state_percent": {"F 2p": 100}, "shares_of_the_lowest_empty_state_percent": {"the rest": 100}}, "ground_state": {"method": "r²SCAN", "program": "our DFT code", "energy_above_hull_meV_per_atom": 7, "magnetic_order": "none"}, "notes_on_the_results": {"notes": ["The highest energy at which K 3p holds most of the states is −9.63 eV, and the next band begins 7.15 eV above that.", "The rest of the states lies in shells that aren't named, such as most elements' outer s, or in no orbital, as between the atoms. At the conduction-band bottom it is so large that the named shells are a poor description. Most metals' empty p shells aren't projected on, so their neighbours' counts and shares take in part of that weight."]}, "run_times": {"this_property": ["Our DFT code, r²SCAN single point with density of states (8 atoms, 196 k-points, 1,800-point k-mesh for the density of states): 11 s on 4 vCPUs (AMD EPYC)."]}}